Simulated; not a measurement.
{"formula": "SiC", "space_group": "R3m", "property": "dielectric response", "method": {"name": "r²SCAN perturbation theory, at 0 K", "program": "our DFT code", "known_error": "In our tests against measurements, in r²SCAN, electronic permittivities of main-group and closed-shell compounds were typically 4% too high (65 crystals), and static ones under 20 were 4% off (85, mostly measured at room temperature)."}, "notes": ["The indices and the reflectance, at normal incidence, hold well below the gap and above the vibrations, and the polarisability is by Clausius and Mossotti's relation. A single permittivity is a mean over directions, and the single index and the reflectance follow from the mean electronic permittivity. The principal indices are listed lowest first, and the birefringence is their spread.", "Tensors have x along a and y in the plane of a and b, and a Born tensor is that of the atom at its site's listed position, with a row for each direction of the field. An element's sites are numbered in the structure's order.", "The listed frequencies are harmonic, at Γ and transverse, with each degenerate set given once. Stability away from Γ wasn't calculated.", "The static permittivity is for a cell that keeps its shape, so it leaves out any part from a piezoelectric strain.", "The remaining notes are on the crystal's structure and ground state.", "The gap in r²SCAN is typically 20 to 30% too narrow, by our tests."], "caution": "Some of these results are doubtful; see the notes after them.", "structure": {"cell": {"a": 3.079, "c": 52.864}, "sites": [["Si", "3a", 0, 0, 0], ["Si", "3a", 0, 0, 0.0953], ["Si", "3a", 0, 0, 0.2381], ["Si", "3a", 0, 0, 0.381], ["Si", "3a", 0, 0, 0.5238], ["Si", "3a", 0, 0, 0.6191], ["Si", "3a", 0, 0, 0.8095], ["C", "3a", 0, 0, 0.0357], ["C", "3a", 0, 0, 0.131], ["C", "3a", 0, 0, 0.2739], ["C", "3a", 0, 0, 0.4168], ["C", "3a", 0, 0, 0.5595], ["C", "3a", 0, 0, 0.6548], ["C", "3a", 0, 0, 0.8453]], "relaxed_in": "r²SCAN", "starting_structure": "a calculated one from the Materials Project"}, "values": {"static_permittivity": 9.92, "electronic_permittivity": 6.6, "ionic_permittivity": 3.31, "refractive_index": 2.57, "principal_refractive_indices": [2.559, 2.559, 2.592], "birefringence": 0.033, "reflectance_below_the_gap": 0.193, "electronic_polarisability_Å3_per_formula_unit": 3.21, "static_permittivity_tensor": [[9.8, 0, 0], [0, 9.8, 0], [0, 0, 10.2]], "electronic_permittivity_tensor": [[6.55, 0, 0], [0, 6.55, 0], [0, 0, 6.72]], "born_charges_e": [{"site": "Si1", "mean": 2.74, "tensor": [[2.72, 0, 0], [0, 2.72, 0], [0, 0, 2.78]]}, {"site": "Si2", "mean": 2.76, "tensor": [[2.71, 0, 0], [0, 2.71, 0], [0, 0, 2.87]]}, {"site": "Si3", "mean": 2.66, "tensor": [[2.69, 0, 0], [0, 2.69, 0], [0, 0, 2.61]]}, {"site": "Si4", "mean": 2.66, "tensor": [[2.69, 0, 0], [0, 2.69, 0], [0, 0, 2.61]]}, {"site": "Si5", "mean": 2.74, "tensor": [[2.72, 0, 0], [0, 2.72, 0], [0, 0, 2.79]]}, {"site": "Si6", "mean": 2.76, "tensor": [[2.7, 0, 0], [0, 2.7, 0], [0, 0, 2.87]]}, {"site": "Si7", "mean": 2.74, "tensor": [[2.72, 0, 0], [0, 2.72, 0], [0, 0, 2.79]]}, {"site": "C1", "mean": -2.73, "tensor": [[-2.69, 0, 0], [0, -2.69, 0], [0, 0, -2.8]]}, {"site": "C2", "mean": -2.72, "tensor": [[-2.71, 0, 0], [0, -2.71, 0], [0, 0, -2.76]]}, {"site": "C3", "mean": -2.72, "tensor": [[-2.72, 0, 0], [0, -2.72, 0], [0, 0, -2.71]]}, {"site": "C4", "mean": -2.72, "tensor": [[-2.72, 0, 0], [0, -2.72, 0], [0, 0, -2.71]]}, {"site": "C5", "mean": -2.73, "tensor": [[-2.69, 0, 0], [0, -2.69, 0], [0, 0, -2.81]]}, {"site": "C6", "mean": -2.72, "tensor": [[-2.71, 0, 0], [0, -2.71, 0], [0, 0, -2.75]]}, {"site": "C7", "mean": -2.74, "tensor": [[-2.72, 0, 0], [0, -2.72, 0], [0, 0, -2.79]]}], "infrared_active_frequencies_cm-1": [129, 132, 221, 223, 246, 247, 266, 267, 455, 458, 594, 596, 769, 770, 780, 782, 791, 793, 794, 800, 856, 857, 912, 915, 955, 961], "permittivity_that_each_adds": [0.0, 0.0, 0.0, 0.0, 0.0, 0.0, 0.0, 0.0, 0.0, 0.0, 0.0, 0.0, 0.0, 0.0, 0.0, 0.0, 1.15, 0.0, 0.01, 2.15, 0.0, 0.0, 0.0, 0.0, 0.0, 0.0], "other_optical_frequencies_cm-1": [], "highest_polar_longitudinal_frequency_cm-1": 978}, "measured": ["The measured birefringence is 0.0382, for yellow light, by interference fringes in a prism, on a nitrogen-doped crystal (Golightly, The Canadian Mineralogist, 1969).", "Measured on SiC (3C, F-43m): electronic permittivity 6.38 (298 K).", "Measured on SiC (phase not stated): electronic permittivity 6.7 (table mostly at 300 K).", "Measured on SiC (α): electronic permittivity 6.7 (from n squared).", "Measured on SiC (3-layer polytype, F-43m): highest zone-centre phonon 795 cm⁻¹ (Raman).", "Measured on SiC (phase not stated): refractive index 2.654.", "Measured on SiC (wurtzite, P63mc): refractive index 2.648 (at 589.5 nm).", "Measured on SiC (α, wurtzite, P63mc): refractive index 2.7 (at 420 nm, close to the bandgap wavelength).", "Measured on SiC (cubic): static permittivity 9.72 (298 K, from infrared).", "Measured on SiC (3C and 6H): static permittivity 9.7.", "Measured on SiC (phase not stated): static permittivity 10 (labelled high frequency).", "Measured on SiC (cubic, F-43m): zone-centre LO phonon 972 cm⁻¹.", "Measured on SiC (phase not stated): zone-centre LO phonon 29.15 THz.", "Measured on SiC (3C, F-43m): zone-centre LO phonon 972.7 cm⁻¹ (zero-pressure intercept of fit to pressure data, Raman scattering)."], "ground_state": {"method": "r²SCAN", "program": "our DFT code", "energy_above_hull_meV_per_atom": 0, "magnetic_order": "none"}, "notes_on_the_results": {"notes": ["The k-mesh may be coarse for the vibrations. It wasn't refined further, since a small error in their forces would change the static permittivity by under 4%.", "Of the 3.31 that the ions add to the mean permittivity, 2.15 comes from the vibration at 800 cm⁻¹ (kinetic energy 70% C and 30% Si) and 1.15 from that at 791 cm⁻¹ (70% C and 30% Si). The polar vibrations' mean frequency, weighted by what each adds and taken over inverse squares, is 797 cm⁻¹.", "The lowest optical vibration's kinetic energy is 71% Si and 29% C, and the highest one's 72% C and 28% Si.", "The remaining notes are on the crystal's structure and ground state.", "Another structure of this formula is level with the crystal within the error of its estimate. The estimate rests on a stored DFT result in VASP's r²SCAN, shifted by a fit to the scale of our DFT code's r²SCAN. Only the shift depends on a structure that a learned potential relaxed."]}, "run_times": {"this_property": ["Our DFT code, r²SCAN DFPT Γ-point phonons, permittivity and Born charges with their ground state (14 atoms, 64 k-points, further k-points of its own for the field's response): 23 s on 16 vCPUs (AMD EPYC)."]}}